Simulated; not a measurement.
{"formula": "Hf3Te4S2", "space_group": "P3m1", "property": "band gap", "method": {"name": "HSE06, without phonons or spin–orbit coupling, but for the values that name the coupling", "program": "dft", "known_error": "In our tests HSE06 closed several narrow gaps, of up to 0.3 eV, and an optical one of 0.75 eV. A zero can also be false where the real crystal has a lower symmetry."}, "notes": ["The calculation keeps the crystal's symmetry, so it could miss a gap that needs orbitals or charges to order, or atoms to pair."], "caution": "The crystal's structure or ground state is in some doubt; see the notes after the results.", "values": {"band_gap_eV": 0.0, "band_gap_with_spin_orbit_eV": 0.0}, "structure": {"cell": {"a": 3.85, "c": 19.556}, "sites": [["Hf", "1a", 0, 0, 0], ["Hf", "1a", 0, 0, 0.3198], ["Hf", "1a", 0, 0, 0.6764], ["Te", "1b", "1/3", "2/3", 0.2277], ["Te", "1b", "1/3", "2/3", 0.5818], ["Te", "1b", "1/3", "2/3", 0.9054], ["Te", "1c", "2/3", "1/3", 0.4117], ["S", "1c", "2/3", "1/3", 0.0646], ["S", "1c", "2/3", "1/3", 0.741]], "relaxed_in": "r²SCAN+rVV10", "starting_structure": "a calculated one, made by putting other elements into a structure from the Materials Project or the Crystallography Open Database and relaxing it with the learned potential PET-OMat"}, "ground_state": {"method": "r²SCAN+rVV10", "program": "dft", "energy_above_hull_meV_per_atom": 23, "band_gap_eV": 0.0, "band_gap_with_spin_orbit_eV": 0.0, "magnetic_order": "none"}, "notes_on_the_results": {"notes": ["The valence and conduction bands overlap, by at least 0.38 eV.", "When HSE06 is made self-consistent with spin–orbit coupling, any gap is still under 0.05 eV.", "The remaining notes are on the crystal's structure and ground state.", "The crystal's relaxation moved far from the starting structure."]}, "run_times": {"this_property": ["HSE06 single point with band energies (9 atoms, 98 k-points, bands at 2 k-points): 56 s on 16 vCPUs (AMD EPYC).", "HSE06+SOC single point with band energies (9 atoms, 98 k-points, bands at 1 k-point): 3.8 min on 32 vCPUs (AMD EPYC).", "Together these used 2.3 vCPU-hours."]}}